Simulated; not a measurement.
{"formula": "Co3U2O8", "space_group": "Pnnm", "property": "relaxed structure and formation energy", "method": {"name": "r²SCAN+U (U = 2.3 eV on Co and 1 eV on uranium)", "program": "dft", "known_error": "On oxides and halides of Ce and uranium in our tests, it missed measured formation enthalpies by 0.04 eV per atom on average."}, "notes": ["A learned potential took the relaxation's first steps, and DFT finished it. No distortion of lower symmetry was looked for, except any that an order of spins or orbitals brings, so the crystal may be unstable against one.", "The values with spin–orbit coupling rest on a further run, with no atom moved and the spins started along c. All the others leave it out.", "The hull is built from a list of measured and predicted phases of these elements, in the same method. Most of those were relaxed by a learned potential and then loosely by DFT, which in a few left the potential's cell as it was.", "The energies of the metals with a U, and of O₂, F₂ and Cl₂, each have a shift that is fitted to measured formation enthalpies.", "A label such as Co1 counts that element's sites, in the structure's order.", "The formation energy is relative to Co's fitted energy, uranium's fitted energy and O₂'s fitted energy.", "Our list of phases has no other structure of this formula, so none was compared.", "The moments on uranium are the spins alone, without the orbital moment, which opposes the spin and is usually as large or larger. The real moments on uranium, and their order, may be quite different, or they may vanish.", "Uranium has no stable isotope, so this crystal is radioactive.", "Its gap is called direct or indirect in the zone of the magnetic cell, which is twice as large as the crystal's primitive cell and folds its bands.", "The formation energy isn't corrected for spin–orbit coupling.", "In our tests on oxides, the gap in r²SCAN with a U missed measured ones by 0.5 eV on average, and was about as often too wide as too narrow.", "With spin–orbit coupling a gap in r²SCAN+U is usually too narrow, so it needn't be nearer the real one than the gap without.", "r²SCAN+U can choose the wrong magnetic order, or give one to a crystal that really has none."], "caution": "Some of these results are doubtful; see the notes after them.", "values": {"formation_energy_eV_per_atom": -2.44, "energy_above_hull_meV_per_atom": 19, "band_gap_eV": 2.32, "gap_is_direct": true, "least_direct_gap_eV": 2.32, "density_g_per_cm3": 7.99, "volume_Å3_per_atom": 12.48, "magnetic_order": "antiferromagnetic", "kind_of_order_is_decided_in_this_method": true, "net_moment_μB_per_formula_unit": 0.0, "band_gap_with_spin_orbit_eV": 2.08, "dimensions_of_bonding": 3, "is_polar": false, "nearest_neighbours_Å": {"Co–O": 1.93, "U–O": 1.99}, "neighbours": {"Co1": "6 O (2 at 1.93 and 4 at 2.34 Å, the nearest two 180° apart) [CoO₆ octahedron, uneven bonds, angles 75 to 105°]", "Co2": "6 O (2 at 2.00, 2 at 2.11 and 2 at 2.17 Å) [CoO₆ octahedron, angles 81 to 96°]", "U": "6 O at 1.99 to 2.28 Å [UO₆ octahedron, uneven bonds, angles 77 to 95°]", "O1": "1 U at 1.99 Å and 2 Co at 2.00 Å", "O2": "3 Co (1 at 1.93 and 2 at 2.11 Å) and 1 U at 2.09 Å", "O3": "2 Co at 2.17 and 2.34 Å and 2 U at 2.24 and 2.28 Å"}, "shortest_distances_of_other_pairs_Å": {"Co–Co": 2.92, "Co–U": 3.21}, "lowest_mixture_of_other_formulas": [{"formula": "CoU2O6", "space_group": "P321", "share_of_atoms": 0.692, "formation_energy_eV_per_atom": -3.004, "structure_is_from": "the Materials Project"}, {"formula": "CoO", "space_group": "P6_3mc", "share_of_atoms": 0.308, "formation_energy_eV_per_atom": -1.233, "structure_is_from": "the Materials Project"}], "energy_above_that_mixture_meV_per_atom": 19}, "measured": ["Measured at an unlisted temperature: a = 5.110 Å, b = 10.300 Å and c = 6.150 Å (Bacmann and Lambert-Andron, physica status solidi (a), 1982; COD 1008903). The relaxed volume is 0.3% larger. In the measured cell, the relaxed fractional coordinates put every atom within 0.12 Å of its measured place.", "Measured: volume 12.45 Å³/atom (diffraction)."], "structure": {"cell": {"a": 5.123, "b": 10.349, "c": 6.121}, "sites": [["Co", "2a", 0, 0, 0], ["Co", "4f", 0, 0.5, 0.2388], ["U", "4g", 0.4571, 0.2676, 0], ["O", "4g", 0.1989, 0.4111, 0], ["O", "4g", 0.3195, 0.9017, 0], ["O", "8h", 0.2036, 0.1493, 0.2318]], "relaxed_in": "r²SCAN+U (U = 2.3 eV on Co and 1 eV on uranium)", "before_relaxation": {"source": "a measured one from the Crystallography Open Database", "space_group": "Pnnm", "cell": {"a": 5.11, "b": 10.3, "c": 6.15}, "sites": [["Co", "2a", 0, 0, 0], ["Co", "4f", 0, 0.5, 0.2389], ["U", "4g", 0.46, 0.2699, 0], ["O", "4g", 0.2159, 0.4182, 0], ["O", "4g", 0.3116, 0.9019, 0], ["O", "8h", 0.2161, 0.1563, 0.2388]]}}, "notes_on_the_results": {"notes": ["Through its 6 O, Co1 shares edges with 4 Co and 2 U, and corners with 6 U. Through its 6 O, Co2 shares edges with 4 Co and 2 U, and corners with 4 U. Through its 6 O, U shares edges with 3 Co, and corners with 7 Co and 4 U (U–O–U 125°).", "The CoO in the mixture lies 4 meV per atom below its usual form, which is in space group Fm-3m (COD 1533087).", "The relaxed crystal is itself among the listed phases, one from the Materials Project, and the Materials Project or the COD lists a sample in its space group.", "Occupations of the d and f shells' natural orbitals, out of 1 for each spin, with U = 2.3 eV on Co and 1 eV on uranium: Co1, majority 1.00 × 4, 0.98 and minority 0.99 × 2, 0.14, 0.08, 0.05; Co2, majority 1.00, 0.99 × 4 and minority 0.99, 0.98, 0.14, 0.12, 0.05; U, majority 1.00, 0.32, 0.19 × 2, 0.09 × 2, 0.06 and minority 0.22, 0.14 × 2, 0.07 × 2, 0.06, 0.01. These 5f orbitals are found without spin–orbit coupling, which would mix them, so the real states are combinations of them.", "The electrons with a U may settle in several states, and this is the lowest that a search found in this cell.", "Its band edges weren't searched for again with spin–orbit coupling, so its gap with that may be too wide."]}, "run_times": {"relaxation_and_ground_state": ["The learned potential PET-OMat, first guess at the structure, which DFT may not use (26 atoms): 11 s on 4 vCPUs (AMD EPYC).", "r²SCAN+U single point, 15 runs: from 41 s (26 atoms, 36 k-points, spin-polarised, light settings) to 2.4 min (26 atoms, 36 k-points, spin-polarised) on 4 vCPUs (AMD EPYC), summing to 19 min.", "r²SCAN+U single point, 46 runs (spin-polarised): from 16 s (26 atoms, 36 k-points, light settings) to 3.7 min (52 atoms, 72 k-points) on 16 vCPUs (AMD EPYC), summing to 34 min.", "r²SCAN+U search for the lowest filling of the orbitals, 2 runs (spin-polarised, light settings): 68 s (52 atoms, 4 k-points) and 6.6 min (26 atoms, 8 k-points) on 4 vCPUs (AMD EPYC).", "r²SCAN+U relaxation (26 atoms, 36 k-points, spin-polarised, 8 steps): 2.7 min on 16 vCPUs (AMD EPYC).", "r²SCAN+U single point with band energies, 4 runs (52 atoms, spin-polarised): from 2.0 min (8 k-points, bands at 11 k-points) to 11 min (72 k-points, bands at 52 k-points) on 16 vCPUs (AMD EPYC), summing to 22 min.", "r²SCAN+U+SOC single point with band energies (52 atoms, 8 k-points, bands at 11 k-points): 14 min on 32 vCPUs (AMD EPYC).", "Together these used 25 vCPU-hours."]}}